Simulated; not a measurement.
{"formula": "Hf4TiZn3", "space_group": "P4/mmm", "property": "magnetic ground state among collinear orders", "method": {"name": "r²SCAN", "program": "dft", "known_error": "On metals with no moment on V to Ni or in an f shell in our tests, it told rightly whether a magnet has a net moment or is an antiferromagnet in 4 of 7, gave moments to 7 of 18 that have no magnetic order, and made weak magnets' moments several times too large. Its competing phases and elements may have used any of our builds. Put on one zero, their energies agreed within 0.13 meV per atom in nine of ten, but about one magnetic run in fifty ended in another state."}, "notes": ["The moments are spins alone, and a site's is that within a sphere whose radius is about 0.4 of its atom's shortest bond.", "The values with spin–orbit coupling rest on a further run, with no atom moved and the spins started along c. All the others leave it out.", "r²SCAN can give a metal moments that are too large, or that the real one lacks, and can choose the wrong order."], "caution": "Some of these results are doubtful; see the notes after them.", "values": {"magnetic_order": "antiferromagnetic", "kind_of_order_is_decided_in_this_method": true, "net_moment_μB_per_formula_unit": 0.0, "site_moments_μB": {"Ti": [1.23, -1.23]}, "with_spin_orbit": {"sizes_of_spin_moments_μB": {"Ti": 1.21}}, "without_it_on_the_same_k_points": {"sizes_of_spin_moments_μB": {"Ti": 1.23}}, "list_of_orders": [{"order": "the ground state's order (spins opposed in all of the Ti–Ti pairs at 3.29 Å and all at 13.54 Å)", "energy_meV_per_magnetic_atom": -95}, {"order": "spins opposed in all of the Ti–Ti pairs at 3.29 Å and none at 13.54 Å", "energy_meV_per_magnetic_atom": -95}, {"order": "spins opposed in half of the Ti–Ti pairs at 3.29 Å and all at 13.54 Å (0.7 μB on Ti)", "energy_meV_per_magnetic_atom": -36}, {"order": "no moments", "energy_meV_per_magnetic_atom": 0}]}, "structure": {"cell": {"a": 3.293, "c": 13.536}, "sites": [["Hf", "2g", 0, 0, 0.1325], ["Hf", "2g", 0, 0, 0.3786], ["Ti", "1c", 0.5, 0.5, 0], ["Zn", "1d", 0.5, 0.5, 0.5], ["Zn", "2h", 0.5, 0.5, 0.2562]], "relaxed_in": "r²SCAN", "starting_structure": "a calculated one from the Alexandria database"}, "ground_state": {"method": "r²SCAN", "program": "dft", "energy_above_hull_meV_per_atom": 47}, "notes_on_the_results": {"notes": ["By their coarse meshes of k-points, the list's energies can be several meV off.", "Spins are opposed in all of the Ti–Ti pairs at 3.29 Å and in none at 4.66 Å. The spins form alternating (111) layers, 2.3 Å apart.", "This is the lowest state found from 14 collinear starts. The list's distances and energies, per Ti, are from rougher runs with fewer k-points, on one structure close to the final one. With the two compared states relaxed and with the full k-points, this state lies 66 meV per Ti below the state without moments."]}}